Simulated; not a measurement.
{"formula": "Zr4GeSi3", "space_group": "Pm", "property": "plasma frequency and Fermi velocity", "method": {"name": "r²SCAN", "program": "The DFT code and BoltzTraP2 26.3.1", "known_error": "In our tests on 28 metals, its plasma frequencies missed the measured ones by 13% in the median and were mostly too high, most of all in the magnets Fe and FeSn, at 1.7 and 2.6 times the measured."}, "notes": ["BoltzTraP2 interpolated the bands from 7825 irreducible k-points. The sums over the Fermi surface are at 300 K, without spin–orbit coupling. The plasma frequency is Drude's, unscreened. All electrons are taken to have one mean free path λ, which isn't calculated. Correlations that make electrons heavier are left out."], "structure": {"cell": {"a": 5.34, "b": 3.818, "c": 7.038, "beta": 90.06}, "sites": [["Zr", "1a", 0, 0, 0], ["Zr", "1a", 0.2453, 0, 0.5047], ["Zr", "1b", 0.4946, 0.5, 0.8486], ["Zr", "1b", 0.7457, 0.5, 0.3593], ["Ge", "1a", 0.5149, 0, 0.1334], ["Si", "1a", 0.7346, 0, 0.6362], ["Si", "1b", 0.0067, 0.5, 0.7211], ["Si", "1b", 0.2244, 0.5, 0.2244]], "relaxed_in": "r²SCAN", "starting_structure": "a calculated one from the Open Quantum Materials Database"}, "values": {"plasma_frequency_eV": 2.61, "rms_fermi_velocity_1e5_m_per_s": 4.82, "resistivity_times_mean_free_path_1e-16_ohm_m2": 35.9, "lowest_plasma_frequency_eV": 2.56, "highest_plasma_frequency_eV": 2.66, "resistivity_times_mean_free_path_along_best_axis_1e-16_ohm_m2": 34.1, "resistivity_times_mean_free_path_along_worst_axis_1e-16_ohm_m2": 39.4}, "ground_state": {"method": "r²SCAN", "program": "dft", "energy_above_hull_meV_per_atom": 5, "magnetic_order": "none"}, "notes_on_the_results": {"notes": ["The plasma frequency is 2.66 eV at 15° from [10−1], 2.62 along b and 2.56 at 23° from the normal to the bc plane, with a root mean square of 2.61. On their own k-mesh, these sums have 0.20 states per eV and atom at the Fermi level.", "The resistivity times λ is 34.1 × 10⁻¹⁶ Ω m² along b, 34.6 at 12° from c and 39.4 at 12° from the normal to the bc plane, with a harmonic mean of 35.9."]}, "run_times": {"this_property": ["r²SCAN single point with band energies, 13 runs (8 atoms, 320 k-points): from 14 s (bands at 147 k-points) to 45 s (bands at 1,956 k-points) on 16 vCPUs (AMD EPYC), summing to 5.6 min.", "BoltzTraP2, band interpolation and Boltzmann transport, 4 runs (8 atoms, 5 bands): from 6 s (399 irreducible k-points) to 41 s (2,775 irreducible k-points) on 4 vCPUs (AMD EPYC), summing to 67 s.", "BoltzTraP2, band interpolation and Boltzmann transport (8 atoms, 5 bands, 7,825 irreducible k-points): 2.3 min on 32 vCPUs (AMD EPYC).", "Together these used 2.8 vCPU-hours."]}}